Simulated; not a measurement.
{"material": "amorphous SiO₂/largely crystalline HfO₂ with an oxide layer of Mg, at 3.6×10¹⁴ cations/cm²", "family": "thinner and thicker dipole layers between amorphous silica and largely crystalline hafnia", "design": {"dopant": "Mg", "codopant": null, "share": 50, "cations": 4}, "added_cations_1e14_per_cm2": {"Mg": 3.63}, "method": "Learned potentials made this structure. NEP89 quenched the two films, and PET-MAD relaxed them, and then, with every mass set to 25 u, melted the middle of the stack at 5000 K, held it at 3200 K for 4.5 ps, cooled it to 1400 K in 9 ps and then to 100 K, and relaxed it. r²SCAN at 500 eV (PAW, Γ point, dipole correction) then relaxed it for up to 12 steps, towards 0.12 eV/Å. Atoms tagged 0 stayed where the potentials put them, and those tagged 2 moved as one body. The undoped stacks' and crystalline oxides' values were calculated beforehand in the DFT code, with the same PAW files. A threshold shift is the vacuum step of a blank, which is the same stack with a layer of HfO₂, less this stack's. The blank's layer has as many cations as this one. What HSE06 adds to the blank is taken from a blank with eight. No cell was tested for whether bonds still join the silica to the hafnia.", "check_against_measurements": "At this dose the method failed its check. With La, Al and Y, mean shifts from the blank were 0.165 V off, where predicting no shift gives 0.166, though the three came out in the measured order. From the stack with no layer, which wasn't the check's zero, they were 0.05 V off. The measured values were interpolated or scaled from other doses, and the other elements and quantities are unchecked at this one. Measured with Mg alone, in other stacks: −0.2 V (Ritzenthaler et al., ICICDT 2015) and −0.5 V (Sato et al., VLSI Symposium 2008), both at unknown doses.", "limits": "There is no silicon channel, gate metal or fixed charge, and the layer was put at the interface by hand. The potentials have no explicit long-range electrostatics. PET-MAD's energies favour large dipoles more than r²SCAN's do, so it probably exaggerates differences between layers. The slab's free faces can set its gap. The melt's height is fixed by an assumed volume for each oxide, which the added thickness mostly repeats.", "note": "This is one small glass. Its step scatters from glass to glass by 0.6 to 1.2 V, depending on the layer, so only the mean of many is a prediction. A state's shares are as the DFT code divides it among the atoms, and another division would give other shares.", "zero_of_the_shifts": "The blank only adds HfO₂ to HfO₂, which should shift nothing, yet its vacuum step lies 0.21 ± 0.05 V from that of the stack with no layer, for an unknown cause. So the zero of these shifts is unsure by about that much, and those from the blank were mostly more negative than the measured ones.", "threshold_shift_of_all_cells_V": {"mean": -0.235, "standard_error": 0.078, "cells": 127, "mean_from_the_stack_with_no_layer": -0.021}, "r2SCAN": {"vacuum_step_hafnia_less_silica_eV": -1.622, "slab_gap_eV": 3.887, "highest_filled_state_shares": {"Si": 0.04, "O": 0.95, "Hf": 0.0, "Mg": 0.01}, "lowest_empty_state_shares": {"Si": 0.0, "O": 0.4, "Hf": 0.6, "Mg": 0.0}, "threshold_shift_V": 0.288, "largest_force_left_eV_per_angstrom": 0.053, "dopants": {"Mg": {"effective_coordination_number": 4.02, "oxygen_bond_angstrom": 2.014, "share_of_its_oxygens_on_Si": 0.4, "share_of_its_oxygens_on_Hf": 0.73}}, "Si_O_Si_bridges": 40, "oxygens_on_one_Si": 16, "O_O_bonds": 0}, "structure_from_the_learned_potentials": {"cell_angstrom": [10.5, 10.5, 28.0], "elements": "Si O O Si Si O O O O Si O O O Si O Si O Si O O O O Si O Si Si Si Si O O Si O O O Si Si Si Si O O O O Si O O O Si O O O O O O O O Si O O O O O O O O O Si O Si O Si O Si O O O Hf O O Hf O Hf Hf Hf O O Hf Hf O Hf O O O Hf O Hf O O O O O Hf Hf O O Hf O Hf O O O O O O Hf Hf O O Hf O O O O O Hf O Hf O O O Hf O Hf O O O Hf Hf O O Hf O O O O O Mg O O Mg O Mg Mg", "tags": "01111010111010101101110001110011001101001000010100111111110111100010000121221121212121122221121111212221221111211112212212112222221221121211212111111111", "positions_angstrom": [[6.169, 8.598, 8.788], [0.653, 9.629, 11.941], [9.956, 3.197, 10.08], [10.481, 8.165, 12.027], [5.963, 10.177, 13.696], [3.147, 6.063, 7.028], [6.721, 4.227, 14.404], [7.966, 6.501, 6.285], [5.545, 8.176, 10.232], [7.76, 8.189, 15.123], [5.004, 9.795, 14.998], [3.481, 0.656, 8.448], [7.742, 3.192, 16.866], [1.668, 5.991, 7.719], [6.903, 8.217, 16.562], [1.436, 3.488, 6.419], [5.085, 9.745, 12.374], [1.626, 10.465, 12.946], [7.749, 8.847, 8.979], [7.539, 3.54, 11.079], [4.95, 1.137, 10.472], [0.978, 6.974, 11.58], [9.06, 3.06, 6.765], [9.16, 4.525, 7.41], [2.323, 1.757, 8.636], [8.932, 2.66, 11.249], [4.425, 5.707, 12.4], [2.316, 6.906, 10.719], [2.502, 4.258, 5.406], [5.231, 5.897, 5.628], [8.457, 7.561, 9.758], [7.518, 6.336, 10.334], [0.892, 1.212, 9.158], [1.892, 6.64, 9.198], [7.335, 5.146, 11.386], [8.043, 5.135, 14.209], [6.396, 6.218, 6.772], [4.628, 8.47, 11.524], [6.425, 4.864, 7.71], [9.197, 1.808, 7.798], [4.112, 3.463, 16.434], [5.918, 7.503, 7.628], [6.14, 3.351, 7.133], [2.119, 2.193, 7.084], [5.834, 2.175, 8.202], [2.857, 2.583, 9.958], [3.899, 4.96, 6.056], [7.906, 6.644, 14.799], [10.445, 3.09, 5.825], [4.702, 3.563, 6.384], [3.772, 8.493, 16.857], [2.714, 0.715, 11.998], [3.244, 5.699, 11.3], [9.338, 2.694, 12.796], [8.329, 5.411, 12.634], [3.657, 1.863, 11.243], [4.199, 2.877, 12.314], [8.849, 1.163, 10.478], [7.493, 2.953, 6.25], [5.78, 5.103, 11.798], [4.682, 7.321, 12.734], [9.258, 8.171, 10.987], [4.194, 5.085, 13.851], [9.209, 6.753, 8.616], [0.376, 6.528, 6.798], [5.028, 0.92, 8.867], [10.103, 7.799, 13.543], [9.854, 1.72, 9.281], [5.696, 10.062, 8.367], [9.309, 6.097, 7.168], [1.32, 4.409, 7.779], [1.811, 5.029, 18.051], [7.337, 10.187, 20.776], [10.158, 1.633, 16.424], [2.083, 2.452, 22.542], [5.587, 3.823, 21.066], [6.461, 1.16, 13.673], [0.048, 6.72, 16.643], [3.839, 6.407, 22.169], [2.117, 8.775, 18.995], [2.087, 3.822, 21.068], [5.539, 9.75, 17.007], [9.086, 9.074, 21.069], [5.671, 3.086, 18.8], [5.59, 5.262, 22.592], [7.516, 2.161, 18.471], [0.662, 8.007, 15.173], [7.335, 7.662, 20.585], [0.339, 6.408, 22.169], [0.334, 7.66, 20.584], [9.087, 7.703, 22.542], [1.978, 1.356, 18.154], [10.375, 2.588, 14.524], [5.588, 0.012, 22.592], [2.869, 4.834, 15.217], [0.775, 1.021, 13.812], [1.469, 3.681, 14.605], [9.027, 6.392, 18.655], [2.084, 7.702, 22.544], [2.097, 9.346, 14.101], [2.086, 9.072, 21.07], [7.338, 6.408, 22.168], [3.832, 7.66, 20.586], [7.113, 9.01, 13.902], [0.337, 1.159, 22.166], [0.337, 10.186, 20.778], [0.327, 2.36, 18.384], [1.707, 6.308, 18.994], [4.322, 0.646, 17.651], [2.278, 6.797, 14.891], [0.333, 2.41, 20.582], [3.012, 5.63, 17.148], [7.141, 5.612, 17.103], [9.0, 4.924, 17.2], [7.05, 7.123, 18.448], [9.087, 0.012, 22.592], [3.83, 2.41, 20.583], [3.693, 7.294, 18.513], [0.338, 4.938, 20.779], [2.088, 0.011, 22.593], [9.318, 1.094, 18.775], [5.584, 2.453, 22.538], [2.267, 3.736, 18.948], [0.21, 7.729, 18.431], [2.09, 5.26, 22.594], [3.837, 1.159, 22.167], [9.084, 2.453, 22.538], [3.837, 4.937, 20.779], [5.584, 7.703, 22.54], [9.087, 3.824, 21.066], [9.272, 4.473, 15.076], [7.338, 1.16, 22.165], [3.836, 10.186, 20.779], [9.083, 3.643, 18.914], [0.596, 4.234, 17.314], [5.586, 9.074, 21.068], [3.852, 2.471, 18.193], [7.332, 2.412, 20.582], [5.32, 6.226, 18.769], [9.304, 10.33, 17.147], [9.088, 5.262, 22.592], [9.129, 8.986, 18.739], [7.338, 4.939, 20.776], [0.69, 9.298, 16.916], [9.094, 8.993, 15.589], [3.664, 8.3, 14.69], [3.119, 8.321, 10.937], [5.593, 8.779, 18.839], [6.078, 4.1, 16.309], [7.264, 0.41, 17.302], [2.474, 10.065, 17.571], [5.942, 2.91, 13.076]]}, "structure_after_r2SCAN": {"cell_angstrom": [10.5, 10.5, 28.0], "elements": "Si O O Si Si O O O O Si O O O Si O Si O Si O O O O Si O Si Si Si Si O O Si O O O Si Si Si Si O O O O Si O O O Si O O O O O O O O Si O O O O O O O O O Si O Si O Si O Si O O O Hf O O Hf O Hf Hf Hf O O Hf Hf O Hf O O O Hf O Hf O O O O O Hf Hf O O Hf O Hf O O O O O O Hf Hf O O Hf O O O O O Hf O Hf O O O Hf O Hf O O O Hf Hf O O Hf O O O O O Mg O O Mg O Mg Mg", "tags": "01111010111010101101110001110011001101001000010100111111110111100010000121221121212121122221121111212221221111211112212212112222221221121211212111111111", "positions_angstrom": [[6.169, 8.598, 8.788], [0.624, 9.752, 11.864], [9.937, 3.214, 10.049], [10.464, 8.282, 11.973], [5.916, 10.321, 13.562], [3.147, 6.063, 7.028], [6.699, 4.387, 14.29], [7.966, 6.501, 6.285], [5.53, 8.189, 10.221], [7.683, 8.36, 15.004], [4.954, 9.983, 14.867], [3.481, 0.656, 8.448], [7.629, 3.419, 16.734], [1.668, 5.991, 7.719], [6.791, 8.42, 16.42], [1.436, 3.488, 6.419], [5.008, 9.854, 12.28], [1.57, 10.626, 12.87], [7.749, 8.847, 8.979], [7.486, 3.603, 11.001], [4.934, 1.209, 10.457], [0.966, 7.082, 11.569], [9.06, 3.06, 6.765], [9.16, 4.525, 7.41], [2.323, 1.757, 8.636], [8.868, 2.704, 11.187], [4.421, 5.808, 12.393], [2.298, 6.968, 10.706], [2.502, 4.258, 5.406], [5.231, 5.897, 5.628], [8.456, 7.577, 9.734], [7.463, 6.382, 10.252], [0.892, 1.212, 9.158], [1.892, 6.64, 9.198], [7.306, 5.208, 11.312], [8.013, 5.3, 14.1], [6.396, 6.218, 6.772], [4.595, 8.544, 11.474], [6.425, 4.864, 7.71], [9.197, 1.808, 7.798], [3.988, 3.683, 16.336], [5.918, 7.503, 7.628], [6.14, 3.351, 7.133], [2.119, 2.193, 7.084], [5.834, 2.175, 8.202], [2.855, 2.658, 9.895], [3.899, 4.96, 6.056], [7.852, 6.809, 14.689], [10.445, 3.09, 5.825], [4.702, 3.563, 6.384], [3.669, 8.713, 16.722], [2.678, 0.859, 11.949], [3.221, 5.778, 11.32], [9.22, 2.786, 12.742], [8.33, 5.516, 12.526], [3.647, 1.974, 11.196], [4.189, 3.02, 12.237], [8.815, 1.19, 10.458], [7.493, 2.953, 6.25], [5.766, 5.202, 11.776], [4.658, 7.429, 12.709], [9.235, 8.213, 10.956], [4.197, 5.219, 13.861], [9.209, 6.753, 8.616], [0.376, 6.528, 6.798], [5.028, 0.92, 8.867], [10.052, 7.963, 13.487], [9.854, 1.72, 9.281], [5.696, 10.062, 8.367], [9.309, 6.097, 7.168], [1.32, 4.409, 7.779], [1.692, 5.277, 17.916], [7.219, 10.45, 20.637], [10.071, 1.846, 16.303], [1.965, 2.714, 22.403], [5.469, 4.086, 20.927], [6.434, 1.295, 13.514], [-0.003, 6.94, 16.55], [3.721, 6.669, 22.03], [2.014, 9.022, 18.856], [1.969, 4.084, 20.93], [5.44, 9.986, 16.874], [8.968, 9.336, 20.93], [5.556, 3.314, 18.674], [5.472, 5.524, 22.454], [7.398, 2.398, 18.332], [0.612, 8.219, 15.091], [7.217, 7.924, 20.446], [0.221, 6.671, 22.03], [0.216, 7.923, 20.446], [8.969, 7.965, 22.403], [1.865, 1.586, 18.063], [10.311, 2.76, 14.424], [5.47, 0.274, 22.453], [2.759, 5.024, 15.114], [0.71, 1.184, 13.721], [1.391, 3.867, 14.445], [8.913, 6.651, 18.508], [1.966, 7.964, 22.405], [2.045, 9.535, 14.039], [1.968, 9.335, 20.931], [7.22, 6.671, 22.029], [3.714, 7.923, 20.447], [7.057, 9.15, 13.757], [0.219, 1.421, 22.028], [0.219, 10.448, 20.64], [0.218, 2.596, 18.258], [1.588, 6.543, 18.879], [4.209, 0.886, 17.479], [2.202, 6.982, 14.76], [0.215, 2.672, 20.444], [2.902, 5.873, 17.026], [7.022, 5.838, 16.99], [8.888, 5.166, 17.078], [6.933, 7.363, 18.32], [8.969, 0.274, 22.453], [3.712, 2.672, 20.444], [3.572, 7.525, 18.382], [0.22, 5.2, 20.64], [1.97, 0.273, 22.454], [9.206, 1.337, 18.636], [5.466, 2.716, 22.399], [2.16, 3.988, 18.813], [0.105, 7.983, 18.311], [1.972, 5.523, 22.455], [3.719, 1.422, 22.028], [8.966, 2.716, 22.399], [3.719, 5.199, 20.64], [5.466, 7.965, 22.402], [8.969, 4.086, 20.928], [9.235, 4.664, 14.981], [7.22, 1.422, 22.026], [3.718, 10.448, 20.64], [8.967, 3.89, 18.777], [0.491, 4.462, 17.178], [5.468, 9.336, 20.929], [3.737, 2.694, 18.082], [7.214, 2.675, 20.443], [5.202, 6.475, 18.651], [9.186, 10.562, 17.018], [8.97, 5.524, 22.453], [9.016, 9.237, 18.618], [7.22, 5.201, 20.638], [0.578, 9.542, 16.809], [9.001, 9.177, 15.49], [3.612, 8.474, 14.595], [3.093, 8.393, 10.878], [5.492, 9.03, 18.701], [5.964, 4.339, 16.163], [7.147, 0.644, 17.171], [2.368, 10.31, 17.422], [5.942, 3.056, 12.967]]}, "run_times": ["melt and quench of 2 cells with the learned potential PET-MAD, 64 runs (152 atoms): 2,771 to 5,399 s each on 4 vCPUs (AMD EPYC, Intel Xeon).", "r²SCAN relaxation, 128 runs (152 atoms): 72 to 537 s each on 16 vCPUs (AMD EPYC, Intel Xeon).", "HSE06 single point, 4 runs (152 atoms): 340 to 747 s each on 16 vCPUs (AMD EPYC, Intel Xeon)."]}